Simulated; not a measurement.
{"formula": "Zr3OsCu", "space_group": "Cmcm", "property": "orbital make-up of the electronic states", "method": {"name": "r²SCAN, with Löwdin's projections of the states", "program": "our DFT code", "known_error": "In our tests on 61 crystals, our DFT code and VASP agreed within 0.05 eV on a centre and 1 point on a share nine times in ten, but another choice of orbitals often changes a share by 10 to 60% of itself, and typically moves a centre by 0.1 eV, or by 0.3 for an early metal's d and 0.7 for a metal's p."}, "notes": ["Our DFT code projects the states on free atoms' orbitals, made orthogonal by Löwdin's method, and our own script averages over energy, so counts and shares are approximate.", "A shell's centre is the mean energy of the middle 80% of its filled states, over all its element's atoms, and its marks are the means around their 10% and 90% points. Its count includes its share of the bonds, so a formally empty shell has one too.", "Energies are from the Fermi level, and states are counted down to −12 eV, or −17 for Zr 4d. A shell may have gaps between its marks, so its centre is a mean and needn't be a level. Weight in a distant band can pull a mark far out, and the centre too.", "Densities of states are of both spins, and are converged to about 5%, except beside narrow peaks and in dips. Those at the Fermi level are averaged over about 0.1 eV, so beside a steep edge they take in its tail.", "The rest of the states lies in shells that aren't named, such as most elements' outer s, or in no orbital, as between the atoms. Most metals' empty p shells aren't projected on, so their neighbours' counts and shares take in part of that weight.", "These states are calculated without spin–orbit coupling, which would split Os 5d."], "values": {"filled_shells": {"Zr 4d": {"electrons_per_atom": 3.1, "centre_eV": -2.08, "lower_mark_eV": -4.3, "upper_mark_eV": -0.4}, "Os 5d": {"electrons_per_atom": 7.1, "centre_eV": -2.75, "lower_mark_eV": -4.1, "upper_mark_eV": -1.5}, "Cu 3d": {"electrons_per_atom": 9.7, "centre_eV": -3.41, "lower_mark_eV": -4.0, "upper_mark_eV": -2.3}}, "states_at_the_fermi_level_per_eV_per_atom": 0.8, "mean_states_per_eV_per_atom_in_ranges_from_the_fermi_level": {"−1.5 to 0 eV": 0.79, "−0.3 to 0 eV": 0.62, "0 to 0.3 eV": 0.6, "0 to 1.5 eV": 0.79}, "shares_at_the_fermi_level_percent": {"Zr 4d": 69, "Os 5d": 7, "Cu 3d": 5, "the rest": 19}, "states_at_the_fermi_level_per_eV_per_atom_of_its_element": {"Zr 4d": 0.92, "Os 5d": 0.28, "Cu 3d": 0.18}}, "structure": {"cell": {"a": 4.623, "b": 17.308, "c": 4.642}, "sites": [["Zr", "4c", 0, 0.061, 0.25], ["Zr", "4c", 0, 0.2501, 0.25], ["Zr", "4c", 0, 0.4382, 0.25], ["Os", "4c", 0, 0.8427, 0.25], ["Cu", "4c", 0, 0.6555, 0.25]], "relaxed_in": "r²SCAN", "starting_structure": "a calculated one from the Alexandria database"}, "ground_state": {"method": "r²SCAN", "program": "our DFT code", "energy_above_hull_meV_per_atom": 14, "magnetic_order": "none"}, "notes_on_the_results": {"notes": ["Within 1.5 eV of the Fermi level the density of states, per eV and atom and averaged over about 0.1 eV, is highest (1.33) at the upper end of that range. Within 1.5 eV of the Fermi level it is lowest (0.38) at +0.30 eV."]}, "run_times": {"this_property": ["Our DFT code, r²SCAN single point with density of states (10 atoms, 8×8×8 k-mesh, 3,150-point k-mesh for the density of states): 58 s on 16 vCPUs (Intel Xeon)."]}}